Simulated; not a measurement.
{"formula": "CeRu2P2", "space_group": "I4/mmm", "property": "magnetic moments under pressure", "method": {"name": "r²SCAN, from cells of slightly less and more volume with the shape and atoms relaxed, at 0 K", "program": "dft", "known_error": "In our tests of r²SCAN on three strongly magnetic metals, the net moment's fall with pressure was within 12% of the measured one in two of them, but three times too small in YFe₂, and in 29 crystals whose d ln m/d ln V was 1 or more, another meta-GGA found no magnetic order in half, and typically differed by a factor of two in the rest."}, "notes": ["The remaining notes are on the crystal's structure and ground state.", "r²SCAN leaves the 4f electron of trivalent Ce at the Fermi level, which can make an insulator a metal. A partly filled 4f shell has several states in r²SCAN, and a calculation can end in one that is up to 0.1 eV per atom above the lowest.", "r²SCAN can give a metal moments that are too large, or that the real one lacks, and can choose the wrong order."], "caution": "The crystal's structure or ground state is in some doubt; see the notes after the results.", "structure": {"cell": {"a": 4.059, "c": 9.802}, "sites": [["Ce", "2a", 0, 0, 0], ["Ru", "4d", 0, 0.5, 0.25], ["P", "4e", 0, 0, 0.3714]], "relaxed_in": "r²SCAN", "starting_structure": "a calculated one from the Materials Project"}, "values": {"log_moment_slope_with_log_volume": 3.01, "hydrostatic_bulk_modulus_GPa": 127}, "ground_state": {"method": "r²SCAN", "program": "dft", "energy_above_hull_meV_per_atom": 0, "magnetic_order": "ferromagnetic", "kind_of_order_is_decided_in_this_method": false}, "notes_on_the_results": {"notes": ["With 2% less and more volume (steps of 0.02 in ln V), and the shape and atoms relaxed, in the same magnetic order, the pressure changes by +2.90 and −2.18 GPa, which is a bulk modulus of 127 GPa. Each 1% of volume changes a by 0.17% and c by 0.66%.", "The integral of the spin density's size, which is 0.18 μB per atom, changes by −5.81% when squeezed and by +6.23% when stretched, so d ln m/d ln V is 3.01. The net moment changes by −0.040 and +0.048 μB per formula unit.", "The remaining notes are on the crystal's structure and ground state.", "Learned potentials relaxed some other structures of this formula and put them higher, and DFT didn't calculate them, so one may still be lower.", "The magnetic order is undecided, since the lowest states are too close to rank with confidence."]}, "run_times": {"this_property": ["r²SCAN relaxation in a fixed cell, 7 runs (5 atoms, 1,125 k-points, spin-polarised, 3 steps): 34 to 44 s each on 16 vCPUs (AMD EPYC), summing to 4.7 min."]}}